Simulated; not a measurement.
{"formula": "TlSeS2", "space_group": "P1", "property": "electric field gradients and quadrupole couplings", "method": {"name": "r²SCAN+rVV10", "program": "dft", "known_error": "In our tests on 74 crystals, 83 quadrupole couplings of various elements lay typically 10% from the measured ones, and within 25% four times in five, though small ones can be far off."}, "notes": ["The gradients are for atoms at rest. Vzz is the tensor's principal value of largest size. A coupling is the size of eQVzz/h, for the isotope's tabulated quadrupole moment Q (Stone, IAEA, INDC(NDS)-0833, 2021). A site's number counts its element's sites in the structure's order.", "Spin–orbit coupling is left out, which can move the gradients at and beside Tl. In our tests it moved some heavy elements' by next to nothing, and Bi's in Bi₂Se₃ by over half.", "We haven't compared a gradient at Tl1 and Tl2 with measurement, so the known error doesn't cover it.", "The remaining notes are on the crystal's structure and ground state.", "Without spin–orbit coupling, a narrow gap in r²SCAN+rVV10 of a compound of Sb, Te, Hg or Tl can be too wide as well as too narrow."], "caution": "The crystal's structure or ground state is in some doubt; see the notes after the results.", "structure": {"cell": {"a": 5.847, "b": 6.327, "c": 6.887, "alpha": 88.32, "beta": 64.7, "gamma": 77.79}, "sites": [["Tl", "1a", 0, 0, 0], ["Tl", "1a", 0.4476, 0.4327, 0.3764], ["Se", "1a", 0.0538, 0.5473, 0.1681], ["Se", "1a", 0.6244, 0.8063, 0.8377], ["S", "1a", 0.3147, 0.915, 0.5013], ["S", "1a", 0.3651, 0.3594, 0.8702], ["S", "1a", 0.661, 0.8983, 0.5135], ["S", "1a", 0.7074, 0.4423, 0.8284]], "relaxed_in": "r²SCAN+rVV10", "starting_structure": "a calculated one from the Alexandria database"}, "values": {"sites": {"Tl1": {"Vzz_1e21_V_per_m2": -16.6, "asymmetry": 0.61}, "Tl2": {"Vzz_1e21_V_per_m2": 13.6, "asymmetry": 0.59}, "Se1": {"Vzz_1e21_V_per_m2": 60.0, "asymmetry": 0.05}, "Se2": {"Vzz_1e21_V_per_m2": -55.1, "asymmetry": 0.44}, "S1": {"Vzz_1e21_V_per_m2": 25.2, "asymmetry": 0.13, "Vzz_axis": "towards a neighbouring S", "isotope": "33S", "quadrupole_coupling_size_MHz": 42.2, "highest_NQR_line_MHz": 21.2}, "S2": {"Vzz_1e21_V_per_m2": -24.0, "asymmetry": 0.69, "Vzz_axis": "at 87° to its shortest bond (to S)", "isotope": "33S", "quadrupole_coupling_size_MHz": 40.2, "highest_NQR_line_MHz": 21.7}, "S3": {"Vzz_1e21_V_per_m2": -24.5, "asymmetry": 0.57, "Vzz_axis": "at 90° to its shortest bond (to S)", "isotope": "33S", "quadrupole_coupling_size_MHz": 41.1, "highest_NQR_line_MHz": 21.6}, "S4": {"Vzz_1e21_V_per_m2": -25.4, "asymmetry": 0.51, "Vzz_axis": "at 90° to its shortest bond (to S)", "isotope": "33S", "quadrupole_coupling_size_MHz": 42.6, "highest_NQR_line_MHz": 22.2}}}, "ground_state": {"method": "r²SCAN+rVV10", "program": "dft", "energy_above_hull_meV_per_atom": 71, "magnetic_order": "none"}, "notes_on_the_results": {"notes": ["By Löwdin's projections, S1's p orbital along the axis of Vzz holds 1.02 electrons, and the two across it 1.70 each on average; S3's p orbital along the axis of Vzz holds 1.79 electrons, and the two across it 1.16 each on average; S4's p orbital along the axis of Vzz holds 1.81 electrons, and the two across it 1.17 each on average. These counts move charge from anions to cations, so they compare only between sites with like neighbours, and to about 0.03 electron. In our tests such counts followed large changes of a gradient, but not always those of about 10%.", "The remaining notes are on the crystal's structure and ground state.", "The crystal's strongest bonds, judged by their lengths, formed layers before its relaxation, and now form a three-dimensional network."]}, "run_times": {"this_property": ["r²SCAN+rVV10 single point with electric field gradients (8 atoms, 180 k-points): 14 s on 16 vCPUs (Intel Xeon).", "r²SCAN+rVV10 single point (8 atoms, 180 k-points): 27 s on 16 vCPUs (Intel Xeon).", "Together these used 11 vCPU-minutes."]}}